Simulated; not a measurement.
{"material": "amorphous SiO₂/largely crystalline HfO₂ with an oxide layer of 75% Dy and 25% Zr", "family": "dipole layers between amorphous silica and largely crystalline hafnia", "design": {"dopant": "Dy", "codopant": "Zr", "share": 25}, "added_cations_1e14_per_cm2": {"Dy": 5.44, "Zr": 1.81}, "method": "Learned potentials made this structure. NEP89 quenched the two films, and PET-MAD relaxed them, and then, with every mass set to 25 u, melted the middle of the stack at 5000 K, held it at 3200 K for 4.5 ps, cooled it to 1400 K in 9 ps and then to 100 K, and relaxed it. r²SCAN in our DFT code at 500 eV (PAW, Γ point, dipole correction) then relaxed it for up to 12 steps, towards 0.12 eV/Å. Atoms tagged 0 stayed where the potentials put them, and those tagged 2 moved as one body. The undoped stacks' and crystalline oxides' values were calculated beforehand in our DFT code, with the same PAW files. A threshold shift is the vacuum step of a blank, which is the same stack with a layer of HfO₂, less this stack's. The learned potential is poor for open 4f shells, so it melted Y in place of Dy, and only the DFT relaxation tells the two apart. There Dy is trivalent, with its 4f electrons held in the core, so their levels are left out of the gap.", "check_against_measurements": "This method missed its check: for six elements, differences between mean shifts were 0.32 V off, where 0.25 was allowed and predicting no change gives 0.44. That supports a large change's direction, and not its size. The other quantities are unchecked. Measured with Dy alone, in other stacks: about −0.25 V from a 1 nm cap, of which an unknown share reached the interface (Van Elshocht et al., Journal of Vacuum Science and Technology B 27, 209, 2009). No measured shift was compared for Zr.", "limits": "There is no silicon channel, gate metal or fixed charge, and the layer was put at the interface by hand. The potentials have no explicit long-range electrostatics. PET-MAD's energies favour large dipoles more than r²SCAN's do, so it probably exaggerates differences between layers. The slab's free faces can set its gap. The melt's height is fixed by an assumed volume for each oxide, which the added thickness mostly repeats.", "note": "This is one small glass. Its step scatters from glass to glass by 0.6 to 1.2 V, depending on the layer, so only the mean of many is a prediction. A state's shares are as our DFT code divides it among the atoms, and another division would give other shares.", "caution": "Some of these results are doubtful; see the notes after them.", "zero_of_the_shifts": "The blank only adds HfO₂ to HfO₂, which should shift nothing, yet its vacuum step lies 0.26 ± 0.05 V from that of the stack with no layer, for an unknown cause. So the zero of these shifts is unsure by about that much, and those from the blank were mostly more negative than the measured ones.", "threshold_shift_of_all_cells_V": {"mean": -0.361, "standard_error": 0.074, "cells": 127, "mean_from_the_stack_with_no_layer": -0.1}, "r2SCAN": {"vacuum_step_hafnia_less_silica_eV": 0.238, "slab_gap_eV": 4.414, "highest_filled_state_shares": {"Si": 0.0, "O": 0.92, "Hf": 0.07, "Dy": 0.01, "Zr": 0.0}, "lowest_empty_state_shares": {"Si": 0.0, "O": 0.53, "Hf": 0.44, "Dy": 0.02, "Zr": 0.01}, "threshold_shift_V": -0.634, "largest_force_left_eV_per_angstrom": 0.11, "dopants": {"Dy": {"effective_coordination_number": 5.69, "oxygen_bond_angstrom": 2.307, "share_of_its_oxygens_on_Si": 0.35, "share_of_its_oxygens_on_Hf": 0.62}, "Zr": {"effective_coordination_number": 5.01, "oxygen_bond_angstrom": 2.07, "share_of_its_oxygens_on_Si": 0.22, "share_of_its_oxygens_on_Hf": 0.56}}, "Si_O_Si_bridges": 43, "oxygens_on_one_Si": 10, "O_O_bonds": 0}, "structure_from_the_learned_potentials": {"cell_angstrom": [10.5, 10.5, 30.0], "elements": "Si O O Si Si Si Si O O Si Si O Si O O O O O O Si O O Si O O O O Si O Si O Si O O O O O O Si O O O Si O Si O Si Si O Si O Si Si O O Si O O O O O O O Si O Si O O O O O O O O O O Hf O O O O O O Hf Hf O Hf Hf Hf Hf O Hf O O Hf Hf Hf O O O O O O Hf Hf O O O O O O O Hf O O Hf O O O O O Hf O Hf O O O O O O O Hf O Hf O Hf Hf O O O Hf O Hf Hf O O Dy O Dy O O Dy Zr Dy Dy O O Zr O O O O O O Dy", "tags": "111001111100101010001101100110101000101010111000011100101001101101110101111211211211111112111211211121221121112122111221211122121221121121112211111111111111111111111", "positions_angstrom": [[10.467, 1.285, 12.467], [4.308, 3.801, 11.001], [1.221, 7.684, 12.697], [3.596, 3.694, 6.55], [5.059, 10.08, 8.37], [8.869, 4.57, 11.794], [3.336, 6.516, 14.805], [6.471, 7.954, 11.904], [0.355, 1.259, 18.099], [2.389, 6.774, 11.996], [6.963, 6.134, 8.137], [6.933, 4.547, 8.428], [9.022, 10.008, 10.889], [4.485, 0.013, 5.16], [6.192, 2.299, 12.159], [4.47, 0.942, 7.674], [0.984, 1.84, 11.314], [0.477, 1.61, 7.817], [4.698, 9.013, 7.222], [1.615, 8.083, 7.009], [4.113, 5.428, 15.743], [10.37, 5.925, 9.242], [4.222, 6.594, 6.503], [7.658, 0.261, 11.404], [7.824, 3.794, 10.771], [10.227, 4.294, 7.159], [6.672, 10.283, 8.536], [3.787, 9.223, 11.17], [7.242, 1.05, 14.106], [5.058, 1.201, 6.156], [9.223, 4.779, 13.401], [3.952, 9.093, 5.758], [9.827, 0.048, 9.604], [4.401, 7.62, 5.222], [2.312, 8.982, 5.8], [0.42, 6.954, 6.936], [1.882, 5.62, 10.987], [8.428, 6.353, 7.435], [4.274, 3.035, 9.53], [5.656, 6.439, 7.245], [6.038, 6.562, 14.351], [4.059, 3.789, 8.098], [2.509, 1.337, 11.125], [3.159, 1.849, 9.744], [7.192, 3.249, 9.349], [4.502, 2.638, 5.706], [7.608, 0.792, 7.638], [0.862, 3.185, 7.634], [8.03, 2.126, 8.509], [7.541, 7.378, 10.901], [0.888, 1.103, 13.765], [0.781, 4.88, 10.095], [9.959, 5.845, 7.675], [2.048, 3.235, 6.534], [8.758, 8.44, 10.699], [10.395, 0.1, 8.071], [6.88, 6.983, 9.498], [1.39, 3.783, 9.061], [3.802, 5.15, 5.902], [4.547, 9.694, 9.837], [2.43, 10.194, 11.261], [8.996, 0.065, 7.208], [10.292, 4.207, 11.154], [4.688, 2.921, 12.375], [0.916, 9.347, 7.81], [7.488, 1.424, 12.564], [5.788, 2.466, 9.496], [4.354, 9.43, 12.674], [6.688, 1.162, 6.321], [1.834, 6.561, 15.352], [2.917, 7.122, 7.418], [8.428, 6.172, 11.602], [1.28, 0.701, 20.81], [2.591, 7.936, 20.99], [3.746, 5.476, 20.094], [6.736, 0.255, 24.84], [7.453, 2.088, 15.859], [8.062, 8.498, 14.29], [8.666, 6.031, 23.2], [6.55, 3.958, 20.159], [3.908, 10.483, 20.859], [9.93, 3.991, 22.459], [7.275, 9.703, 18.464], [8.926, 0.897, 18.705], [9.725, 4.386, 15.494], [6.37, 1.448, 19.941], [2.952, 7.232, 19.247], [5.78, 5.936, 19.844], [0.214, 2.348, 21.468], [5.263, 5.832, 23.71], [9.283, 7.589, 21.078], [5.634, 2.262, 21.804], [7.008, 7.212, 16.887], [3.576, 9.423, 23.668], [5.695, 10.068, 19.964], [10.334, 5.884, 21.896], [7.602, 7.61, 22.494], [9.234, 2.445, 20.04], [5.489, 2.428, 16.489], [2.336, 8.566, 17.738], [6.648, 4.833, 24.684], [6.026, 9.523, 15.637], [0.368, 7.532, 22.964], [5.496, 9.874, 23.65], [6.178, 5.599, 16.119], [7.734, 6.192, 19.296], [7.41, 2.698, 22.751], [6.093, 6.197, 21.88], [1.54, 3.31, 20.038], [6.81, 8.443, 20.738], [1.988, 2.494, 22.585], [3.111, 3.06, 17.872], [2.74, 0.566, 22.413], [6.061, 7.902, 23.82], [9.372, 2.444, 15.257], [8.372, 8.157, 19.31], [4.55, 0.454, 18.368], [6.381, 0.287, 22.033], [4.622, 4.118, 22.687], [3.292, 6.153, 13.199], [3.509, 6.563, 24.212], [2.965, 4.105, 21.512], [9.732, 4.306, 17.578], [0.768, 7.634, 16.656], [8.544, 9.289, 23.112], [9.888, 0.823, 22.555], [4.855, 7.718, 19.004], [8.9, 2.418, 24.79], [9.527, 8.272, 17.628], [1.836, 5.657, 22.178], [4.456, 1.309, 23.237], [8.496, 4.229, 19.228], [5.643, 4.822, 18.001], [8.178, 0.947, 23.671], [1.578, 6.072, 18.144], [10.207, 9.382, 21.902], [8.302, 4.074, 23.885], [7.639, 2.51, 17.977], [9.387, 9.907, 20.028], [10.077, 5.128, 20.039], [2.459, 7.69, 22.968], [1.454, 9.621, 22.716], [5.468, 2.796, 18.558], [1.248, 4.13, 18.131], [4.141, 2.688, 20.386], [1.185, 3.613, 16.058], [9.65, 7.194, 13.521], [3.825, 8.119, 14.898], [2.576, 1.258, 19.206], [8.64, 0.414, 16.615], [9.817, 6.46, 15.53], [3.478, 2.974, 15.628], [5.906, 8.389, 13.808], [0.357, 0.967, 15.927], [2.204, 9.702, 13.796], [0.626, 9.18, 15.354], [9.04, 2.108, 12.479], [7.86, 8.92, 16.262], [10.056, 10.219, 12.14], [7.598, 4.215, 15.723], [3.52, 1.732, 12.329], [2.834, 0.585, 15.613], [4.547, 3.528, 13.821], [3.293, 7.706, 11.01], [4.1, 9.634, 16.694]]}, "structure_after_r2SCAN": {"cell_angstrom": [10.5, 10.5, 30.0], "elements": "Si O O Si Si Si Si O O Si Si O Si O O O O O O Si O O Si O O O O Si O Si O Si O O O O O O Si O O O Si O Si O Si Si O Si O Si Si O O Si O O O O O O O Si O Si O O O O O O O O O O Hf O O O O O O Hf Hf O Hf Hf Hf Hf O Hf O O Hf Hf Hf O O O O O O Hf Hf O O O O O O O Hf O O Hf O O O O O Hf O Hf O O O O O O O Hf O Hf O Hf Hf O O O Hf O Hf Hf O O Dy O Dy O O Dy Zr Dy Dy O O Zr O O O O O O Dy", "tags": "111001111100101010001101100110101000101010111000011100101001101101110101111211211211111112111211211121221121112122111221211122121221121121112211111111111111111111111", "positions_angstrom": [[10.418, 1.234, 12.47], [4.302, 3.789, 11.042], [1.186, 7.616, 12.519], [3.596, 3.694, 6.55], [5.059, 10.08, 8.37], [8.822, 4.55, 11.769], [3.037, 6.35, 14.656], [6.417, 7.937, 11.819], [0.032, 0.753, 17.968], [2.38, 6.727, 11.852], [6.963, 6.134, 8.137], [6.933, 4.547, 8.428], [9.016, 9.97, 10.845], [4.485, 0.013, 5.16], [6.169, 2.307, 12.192], [4.47, 0.942, 7.674], [0.947, 1.828, 11.344], [0.477, 1.61, 7.817], [4.698, 9.013, 7.222], [1.615, 8.083, 7.009], [3.781, 5.405, 15.735], [10.318, 5.906, 9.246], [4.222, 6.594, 6.503], [7.638, 0.253, 11.249], [7.826, 3.759, 10.741], [10.227, 4.294, 7.159], [6.672, 10.283, 8.536], [3.745, 9.213, 11.132], [7.08, 0.702, 13.927], [5.058, 1.201, 6.156], [9.086, 4.614, 13.381], [3.952, 9.093, 5.758], [9.861, 0.036, 9.6], [4.401, 7.62, 5.222], [2.312, 8.982, 5.8], [0.42, 6.954, 6.936], [1.942, 5.588, 10.817], [8.428, 6.353, 7.435], [4.259, 3.047, 9.556], [5.656, 6.439, 7.245], [5.792, 6.323, 14.239], [4.059, 3.789, 8.098], [2.473, 1.33, 11.135], [3.137, 1.866, 9.765], [7.175, 3.241, 9.332], [4.502, 2.638, 5.706], [7.608, 0.792, 7.638], [0.862, 3.185, 7.634], [8.03, 2.126, 8.509], [7.553, 7.358, 10.893], [0.834, 1.025, 13.775], [0.75, 4.864, 10.074], [9.959, 5.845, 7.675], [2.048, 3.235, 6.534], [8.75, 8.414, 10.627], [10.395, 0.1, 8.071], [6.878, 6.952, 9.5], [1.39, 3.783, 9.061], [3.802, 5.15, 5.902], [4.542, 9.72, 9.837], [2.389, 10.186, 11.206], [8.996, 0.065, 7.208], [10.295, 4.248, 11.195], [4.653, 2.906, 12.429], [0.916, 9.347, 7.81], [7.42, 1.315, 12.487], [5.77, 2.469, 9.496], [4.246, 9.353, 12.66], [6.688, 1.162, 6.321], [1.451, 6.341, 14.992], [2.917, 7.122, 7.418], [8.416, 6.158, 11.623], [0.982, 0.161, 20.621], [2.277, 7.386, 20.797], [3.396, 4.946, 19.862], [6.416, -0.307, 24.651], [7.151, 1.697, 15.726], [7.934, 8.143, 14.206], [8.346, 5.469, 23.01], [6.193, 3.423, 19.98], [3.603, 9.935, 20.663], [9.61, 3.429, 22.269], [6.975, 9.218, 18.304], [8.58, 0.366, 18.572], [9.426, 4.016, 15.408], [6.101, 0.929, 19.786], [2.689, 6.754, 19.055], [5.446, 5.365, 19.652], [-0.105, 1.782, 21.295], [4.944, 5.269, 23.52], [8.98, 7.025, 20.872], [5.312, 1.727, 21.624], [6.802, 6.752, 16.821], [3.257, 8.86, 23.478], [5.409, 9.552, 19.83], [10.022, 5.328, 21.714], [7.283, 7.047, 22.304], [8.89, 1.908, 19.894], [5.159, 1.892, 16.292], [2.102, 8.182, 17.599], [6.328, 4.27, 24.494], [5.838, 9.152, 15.543], [0.048, 6.97, 22.774], [5.176, 9.312, 23.46], [5.85, 5.235, 15.946], [7.423, 5.635, 19.188], [7.09, 2.136, 22.561], [5.754, 5.655, 21.681], [1.23, 2.766, 19.86], [6.523, 7.919, 20.566], [1.668, 1.932, 22.395], [2.781, 2.6, 17.679], [2.42, 0.004, 22.223], [5.742, 7.34, 23.63], [9.098, 2.062, 15.187], [8.028, 7.611, 19.132], [4.288, 0.08, 18.235], [6.062, -0.275, 21.843], [4.302, 3.556, 22.497], [3.202, 6.012, 13.056], [3.19, 6.001, 24.022], [2.64, 3.543, 21.326], [9.407, 3.795, 17.461], [0.517, 7.256, 16.584], [8.225, 8.726, 22.922], [9.569, 0.261, 22.366], [4.586, 7.226, 18.847], [8.581, 1.856, 24.6], [9.314, 7.918, 17.543], [1.517, 5.095, 21.988], [4.137, 0.747, 23.047], [8.176, 3.687, 19.076], [5.352, 4.307, 17.784], [7.858, 0.385, 23.481], [1.247, 5.686, 17.922], [9.885, 8.814, 21.724], [7.983, 3.512, 23.695], [7.309, 2.027, 17.821], [9.038, 9.382, 19.886], [9.822, 4.566, 19.834], [2.14, 7.128, 22.778], [1.135, 9.059, 22.526], [5.144, 2.243, 18.381], [0.925, 3.717, 18.006], [3.817, 2.149, 20.2], [0.898, 3.322, 15.94], [9.748, 7.002, 13.646], [3.493, 7.95, 14.746], [2.235, 0.765, 18.993], [8.348, -0.022, 16.476], [9.548, 6.089, 15.606], [3.12, 2.461, 15.477], [5.749, 8.153, 13.701], [-0.005, 0.519, 15.817], [2.01, 9.489, 13.692], [0.271, 8.782, 15.128], [8.971, 2.007, 12.481], [7.652, 8.471, 16.162], [10.025, 10.168, 12.121], [7.276, 3.81, 15.561], [3.479, 1.714, 12.352], [2.557, 0.193, 15.587], [4.458, 3.436, 13.914], [3.296, 7.69, 10.91], [3.888, 9.248, 16.586]]}, "notes_on_the_results": {"known_limit": "Where our DFT code holds a lanthanide's 4f shell in the core, it uses pslibrary's PAW files with an added f projector. That projector was set by agreement with VASP, so a repeat in VASP isn't wholly independent. "}, "run_times": ["melt and quench of 2 cells with the learned potential PET-MAD, 64 runs (165 atoms): 3,005 to 5,240 s each on 4 vCPUs (AMD EPYC).", "r²SCAN relaxation in our DFT code, 128 runs (165 atoms): 149 to 958 s each on 16 vCPUs (AMD EPYC, Intel Xeon).", "HSE06 single point in our DFT code, 4 runs (165 atoms): 611 to 1,019 s each on 16 vCPUs (AMD EPYC, Intel Xeon)."]}